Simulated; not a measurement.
{"subject": "Diffusion of one Ti adatom at a B step (with a triangular microfacet) of fcc Co(111)", "series": ["Adatoms at a B step (with a triangular microfacet) of fcc Co(111), in which the adatom changes", "Ti adatoms at a B step (with a triangular microfacet) of metals' close-packed faces, in which the substrate's metal changes"], "substrate": "The cell has Co₉₆ and one adatom, in 10.06 × 11.80 Å at 90°, and is 24.5 Å high. It was cut from the fcc crystal (a = 3.557 Å in RPBE), with close-packed rows along x, and its lowest 48 atoms are held. The slab is the vicinal (3 3 2) face, whose straight steps have no kinks and lie only five or six rows apart. In RPBE the slab's moments of over 0.3 μB are all parallel. The clean slab was relaxed in each semilocal method, also from one random shake, which found nothing lower by over 0.02 eV. No other reconstruction was tried, whatever the real face does.", "method": {"RPBE": "Plane-wave PAW in the DFT code, with a cutoff of 420 eV (the middle of a smooth one), 3 × 3 k-points centred on Γ, Gaussian smearing of 0.15 eV extrapolated to zero, and a dipole correction. Spin is collinear, with a free moment. Each site and saddle is converged to 0.03 eV/Å on DFT's own forces, and each saddle's DFT curvature along its path is negative or nearly zero, unless a doubt says otherwise. Forces had an SCF tolerance of 1e-6 eV an atom, which is looser than the default. Each energy had the default, and the program's search for lower electronic states. In a magnetic slab that search keeps the order of the slab's moments.", "r²SCAN+rVV10": "Converged in the same way at its own lattice constant (-1.5%), with a cutoff of 510 eV. RPBE's points didn't give its barriers, so it had a search of its own, from those paths.", "search": "The learned potential PET-OMat-S v1.0.0, corrected to this case's 77 RPBE points, proposed the structures. From 17 unlike places it found 4 sites and traced 4 paths between sites, and 2 exchanges with one surface atom, of which DFT followed the lowest if it came within about 0.6 eV of the hops. Every energy here is DFT's, but which sites a saddle joins, and the stability of each point in other directions, rest on that corrected potential.", "left_out": "The energies have no zero-point or thermal part, and no spin–orbit coupling. The cell is neutral, and the surface has no defects but those named."}, "known_errors": ["Against 5 measured barriers along steps, r²SCAN+rVV10's median error is 35% (0.27 eV), and against 10 measured Ehrlich–Schwoebel barriers it is 0.15 eV (120% of their mean size), with 0.68 eV the worst. PBEsol's are 39% and 136%, and RPBE's 30% and 98%. Always guessing the median measured value would err by 18% and 0.05 eV (44%), so both miss our marks. It was noticed afterwards that one measured descent probably counts from a trap at the step's brink. Counted so, r²SCAN+rVV10's median error falls to 0.10 eV (85%), which still misses. Real steps have kinks, at which descent can be easier. On flat faces, mostly of metals, r²SCAN+rVV10's barriers have a median error of 26% against 87 measurements, which misses our mark of 20%.", "Against 26 measured adsorption energies of metal atoms, nearly all on metals, r²SCAN+rVV10's median error is 26% (0.53 eV; always guessing the measured median gives 15%), and it binds too strongly in 21. That misses our mark of 10%.", "A harder search from other starts, begun on another potential, was made for 7 random cases of this sort (1 slower one had not ended, and may do worse). It changed none of 27 barriers by over 0.03 eV, and 1 more had a value in only one of the searches. Rearranged structures are only met by chance, and it met one over 0.1 eV below the usual search's lowest in none of those cases.", "In 4 random cases at steps, one more layer with a finer k-mesh and more vacuum changed barriers by a mean of 0.02 eV (4% of their mean size) and at most 0.05 eV, and adsorption energies by a mean of 0.01 eV (1% or less of their mean size) and at most 0.01 eV. It changed one case's Ehrlich–Schwoebel barriers by more, from +0.09 to -0.06 eV by a hop, and from -0.07 to -0.16 by exchange. Wider terraces weren't tried. "], "meanings": "An adsorption energy is from the clean slab and the free atom, and is negative where the atom binds. The terrace's hop runs along the step, between the first and second rows behind the edge's own. A barrier for descending counts from the lowest site at the brink, or from the terrace's if the brink has none. An Ehrlich–Schwoebel barrier is the descent's saddle less that of the terrace's hop. In an exchange the adatom takes the place of an atom of the edge, and pushes it out to the step's foot. Exchange on the terrace and along the foot isn't covered, though on some (100) faces it is the terrace's easier move.", "energies_eV": {"barrier for hopping on the terrace": {"RPBE": 0.184, "r²SCAN+rVV10": 0.121}, "barrier for hopping along the step's foot": {"RPBE": 0.053, "r²SCAN+rVV10": 0.076}, "barrier for descending by a hop": {"RPBE": 0.814, "r²SCAN+rVV10": 0.831}, "Ehrlich–Schwoebel barrier, by a hop": {"RPBE": 0.808, "r²SCAN+rVV10": 1.111}, "barrier for descending by exchange": {"RPBE": 0.376}, "Ehrlich–Schwoebel barrier, by exchange": {"RPBE": 0.37}, "energy at the step's foot, from the terrace": {"RPBE": -0.316, "r²SCAN+rVV10": -0.411}, "adsorption energy at the step's foot": {"RPBE": -5.254, "r²SCAN+rVV10": -5.529}}, "rates_per_second": {"about": "At 25, 100, 250 and 400 °C, for crossing one copy of that saddle from the site that its barrier counts from, by transition-state theory with no tunnelling or recrossing. Every method takes RPBE's prefactors, which treat the adatom alone, on a held slab, as a quantum harmonic oscillator. The prefactors haven't been checked against measurements, and an error of 0.1 eV in a barrier changes a rate 49-fold at 25 °C and 5.6-fold at 400 °C.", "hopping on the terrace": {"prefactor": "3.2e12, 3.2e12, 3.2e12, 3.2e12 (from vibrations of 2.6, 2.6 and 7.6 THz at the site, and 2.2 and 7.4 THz across the saddle)", "note": "The barrier is under 3 kT from 250 °C in r²SCAN+rVV10. The motion is then no longer by separate hops, and the rate is only a scale.", "RPBE": "2.5e9, 1.1e10, 5.4e10, 1.3e11", "r²SCAN+rVV10": "2.9e10, 7.5e10, 2.2e11, 4.0e11"}, "hopping along the step's foot": {"prefactor": "2.4e12, 2.4e12, 2.3e12, 2.3e12 (from vibrations of 1.9, 4.6 and 6.2 THz at the site, and 3.6 and 6.2 THz across the saddle)", "RPBE": "3.0e11, 4.5e11, 7.2e11, 9.4e11", "r²SCAN+rVV10": "1.2e11, 2.2e11, 4.3e11, 6.3e11"}, "descending by a hop": {"prefactor": "2.4e12, 2.3e12, 2.3e12, 2.3e12 (from vibrations of 2.1, 3.0 and 7.4 THz at the site, and 2.9 and 6.9 THz across the saddle)", "RPBE": "4.1e-2, 2.4e1, 3.4e4, 1.9e6", "r²SCAN+rVV10": "2.1e-2, 1.4e1, 2.3e4, 1.4e6", "fastest_over_slowest": "1.9, 1.7, 1.5, 1.3"}, "descending by exchange": {"prefactor": "3.2e12, 3.2e12, 3.2e12, 3.2e12 (assumed to be that for hopping on the terrace, so these rates may be tenfold off or more)", "RPBE": "1.4e6, 2.7e7, 7.6e8, 4.9e9"}}, "sites_and_saddles_in_RPBE": {"terrace site": {"nearest_neighbours_A": "2 Co at 2.26, 1 Co at 2.27", "distance_beyond_the_edge's_row_A": -3.58, "height_over_the_edge's_row_A": 1.74, "most_displaced_atom_of_the_slab": "Co, by 0.06 Å", "adatom's_Bader_charge_e": 0.96, "adatom's_Hirshfeld_moment_muB_along_the_top_layer's": -1.14, "change_in_the_work_function_eV": -0.72, "atoms_around_the_adatom_A": "Ti 0.00 0.00 0.00; Co 1.31 -0.42 -1.79; Co -1.31 -0.42 -1.79; Co 0.00 1.79 -1.40; Co 0.00 -2.50 -2.12; Co -2.49 1.72 -1.37; Co 2.49 1.72 -1.37; Co 0.00 0.68 -3.62; Co -2.52 -2.53 -2.16; Co 2.52 -2.53 -2.16; Co -1.26 3.84 -1.09; Co 1.26 3.84 -1.09; Co -3.78 -0.39 -1.78; Co 3.78 -0.39 -1.78"}, "saddle on the terrace": {"energy_over_the_terrace_site_eV": 0.184, "nearest_neighbours_A": "1 Co at 2.21, 1 Co at 2.31, 1 Co at 2.33", "distance_beyond_the_edge's_row_A": -2.99, "height_over_the_edge's_row_A": 1.79, "most_displaced_atom_of_the_slab": "Co, by 0.06 Å", "adatom's_Bader_charge_e": 0.95, "adatom's_Hirshfeld_moment_muB_along_the_top_layer's": -1.19, "change_in_the_work_function_eV": -0.76, "adatom's_rough_share_of_the_motion_along_the_path": 0.92, "atoms_around_the_adatom_A": "Ti 0.00 0.00 0.00; Co -0.02 -1.02 -1.97; Co 1.27 1.18 -1.53; Co -1.30 1.17 -1.53; Co 2.49 -0.97 -1.89; Co -2.52 -0.97 -1.89; Co -0.02 3.22 -1.23; Co 1.25 0.11 -3.78; Co -1.28 0.11 -3.78; Co 1.24 -3.10 -2.31; Co -1.27 -3.10 -2.31; Co -0.02 2.27 -3.39"}, "site at the brink": {"energy_over_the_terrace_site_eV": 0.178, "nearest_neighbours_A": "1 Co at 2.22, 1 Co at 2.23, 1 Co at 2.38", "distance_beyond_the_edge's_row_A": -1.6, "height_over_the_edge's_row_A": 1.75, "most_displaced_atom_of_the_slab": "Co, by 0.08 Å", "adatom's_Bader_charge_e": 0.92, "adatom's_Hirshfeld_moment_muB_along_the_top_layer's": -1.21, "change_in_the_work_function_eV": -0.73, "atoms_around_the_adatom_A": "Ti 0.00 0.00 0.00; Co -1.33 -0.24 -1.77; Co 1.33 -0.24 -1.77; Co 0.00 1.90 -1.43; Co 0.00 -2.32 -2.09; Co 2.50 1.86 -1.42; Co -2.50 1.86 -1.42; Co 0.00 0.89 -3.59; Co 2.52 -2.35 -2.13; Co -2.52 -2.35 -2.13; Co 3.78 -0.21 -1.76; Co -3.78 -0.21 -1.76"}, "saddle of the descent by a hop": {"energy_over_the_terrace_site_eV": 0.992, "nearest_neighbours_A": "2 Co at 2.10", "distance_beyond_the_edge's_row_A": 0.63, "height_over_the_edge's_row_A": 1.48, "most_displaced_atom_of_the_slab": "Co, by 0.08 Å", "adatom's_Bader_charge_e": 0.86, "adatom's_Hirshfeld_moment_muB_along_the_top_layer's": -1.02, "change_in_the_work_function_eV": -0.75, "adatom's_rough_share_of_the_motion_along_the_path": 0.95, "atoms_around_the_adatom_A": "Ti 0.00 0.00 0.00; Co -1.34 -0.38 -1.57; Co 1.34 -0.38 -1.57; Co 0.00 -2.43 -1.84; Co 0.00 0.80 -3.28; Co 2.51 -2.49 -1.87; Co -2.51 -2.49 -1.87; Co 3.77 -0.36 -1.54; Co -3.77 -0.36 -1.54"}, "saddle of the descent by exchange": {"energy_over_the_terrace_site_eV": 0.554, "nearest_neighbours_A": "2 Co at 2.29, 1 Co at 2.30", "distance_beyond_the_edge's_row_A": -0.92, "height_over_the_edge's_row_A": 1.45, "most_displaced_atom_of_the_slab": "Co, by 0.81 Å", "adatom's_Bader_charge_e": 0.96, "adatom's_Hirshfeld_moment_muB_along_the_top_layer's": -1.09, "change_in_the_work_function_eV": -0.62, "adatom's_rough_share_of_the_motion_along_the_path": 0.27, "atoms_around_the_adatom_A": "Ti 0.00 0.00 0.00; Co 1.31 -1.00 -1.59; Co -1.31 -1.00 -1.59; Co 0.00 1.97 -1.19; Co 2.42 1.14 -1.26; Co -2.42 1.14 -1.26; Co 0.00 0.20 -3.32; Co 0.00 -3.07 -1.95; Co 1.31 2.33 -3.10; Co -1.31 2.33 -3.10; Co 3.78 -0.92 -1.57; Co -3.78 -0.92 -1.57"}, "site at the step's foot": {"energy_over_the_terrace_site_eV": -0.316, "nearest_neighbours_A": "1 Co at 2.21, 1 Co at 2.25, 1 Co at 2.53, 1 Co at 2.54", "distance_beyond_the_edge's_row_A": 2.12, "height_over_the_edge's_row_A": -0.1, "most_displaced_atom_of_the_slab": "Co, by 0.14 Å", "adatom's_Bader_charge_e": 1.06, "adatom's_Hirshfeld_moment_muB_along_the_top_layer's": -1.0, "change_in_the_work_function_eV": -0.32, "atoms_around_the_adatom_A": "Ti 0.00 0.00 0.00; Co 0.00 1.30 -1.78; Co 0.00 -2.24 -0.23; Co 1.27 -0.92 -1.99; Co -1.27 -0.92 -1.99; Co 2.50 1.20 -1.66; Co -2.50 1.20 -1.66; Co 2.48 -2.08 -0.24; Co -2.49 -2.08 -0.24; Co 1.26 3.34 -1.33; Co -1.27 3.34 -1.33; Co 0.00 0.10 -3.94; Co 0.00 -3.11 -2.43"}, "saddle along the step's foot": {"energy_over_the_terrace_site_eV": -0.263, "nearest_neighbours_A": "1 Co at 2.24, 1 Co at 2.39, 1 Co at 2.42", "distance_beyond_the_edge's_row_A": 2.24, "height_over_the_edge's_row_A": -0.09, "most_displaced_atom_of_the_slab": "Co, by 0.09 Å", "adatom's_Bader_charge_e": 1.05, "adatom's_Hirshfeld_moment_muB_along_the_top_layer's": -1.09, "change_in_the_work_function_eV": -0.32, "adatom's_rough_share_of_the_motion_along_the_path": 0.95, "atoms_around_the_adatom_A": "Ti 0.00 0.00 0.00; Co -0.70 1.16 -1.79; Co -0.69 -2.27 -0.27; Co 0.60 -1.05 -2.09; Co 1.84 1.08 -1.66; Co 1.83 -2.16 -0.29; Co -1.92 -1.02 -1.98; Co 0.58 3.21 -1.35; Co -3.19 1.10 -1.72; Co 3.10 -1.04 -2.03; Co -3.17 -2.23 -0.27; Co -1.94 3.23 -1.37; Co -0.69 -0.01 -3.97; Co -0.68 -3.22 -2.46"}}, "clean_surface": {"work_function_eV": {"RPBE": 4.58, "r²SCAN+rVV10": 4.95}, "largest_Hirshfeld_moment_of_an_atom_muB": {"RPBE": 1.91, "r²SCAN+rVV10": 1.96}}, "free_atom": {"moment_muB": {"RPBE": 3.7, "r²SCAN+rVV10": 4.0}, "note": "Each is that method's lowest state, while the real atom has 2 unpaired electrons (by ASE's table)."}, "run_times": ["r²SCAN+rVV10 relaxation of a bulk metal in the DFT code (1 atoms): 13 s on 8 vCPUs (AMD EPYC).", "r²SCAN+rVV10 relaxation of a clean slab (96 atoms): 3,658 s on 16 vCPUs (Intel Xeon).", "RPBE relaxation of a bulk metal in the DFT code (1 atoms): 6 s on 8 vCPUs (AMD EPYC).", "RPBE relaxation of a clean slab, 2 runs (96 atoms): 119 to 541 s each on 16 vCPUs (Intel Xeon).", "search for sites and paths on the learned potential PET-OMat-S v1.0.0 (97 atoms): 252 s on 8 vCPUs (Intel Xeon).", "RPBE single points that steer the search in the DFT code, 11 runs (97 atoms): 19 to 31 s each on one H100.", "search for sites and paths on the learned potential PET-OMat-S v1.0.0, corrected to the DFT points so far, 14 runs (97 atoms): 227 to 803 s each on 8 vCPUs (AMD EPYC, Intel Xeon).", "RPBE points that settle a minimum, and its search for lower states, in the DFT code, 3 runs (97 atoms): 40 to 45 s each on one H100.", "RPBE points that settle a saddle, and its search for lower states, in the DFT code, 7 runs (97 atoms): 50 to 202 s each on one H100.", "RPBE single point of a clean slab, with the search for lower states, in the DFT code (96 atoms): 394 s on 16 vCPUs (AMD EPYC).", "RPBE states of a free atom in the DFT code (1 atoms): 65 s on 8 vCPUs (AMD EPYC).", "RPBE single points for the adatom's vibrations in the DFT code, 6 runs (97 atoms): 36 to 46 s each on one H100.", "r²SCAN+rVV10 single point of a clean slab, with the search for lower states, in the DFT code (96 atoms): 2,078 s on 16 vCPUs (Intel Xeon).", "r²SCAN+rVV10 states of a free atom in the DFT code (1 atoms): 75 s on 8 vCPUs (AMD EPYC).", "r²SCAN+rVV10 points that settle a minimum, and its search for lower states, in the DFT code, 6 runs (97 atoms): 163 to 474 s each on one H100.", "r²SCAN+rVV10 points that settle a saddle, and its search for lower states, in the DFT code, 6 runs (97 atoms): 317 to 1,311 s each on one H100.", "r²SCAN+rVV10 single points that steer the search in the DFT code, 3 runs (97 atoms): 140 to 195 s each on one H100."]}